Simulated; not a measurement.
{"formula": "ZnTiN2", "space_group": "I-42d", "property": "surface energy and band edges", "of": {"face": "(1 0 2)", "termination": "ZnTiN2, with ZnTiN2 at 1.62 Å beneath it as cut"}, "method": {"name": "r²SCAN on a slab, with HSE06 for the band edges that are marked so", "program": "dft", "known_error": "In our tests on ten faces, ionisation energies were on average 0.4 eV off in HSE06 and 0.8 in r²SCAN, and up to 1.1 and 1.7 too low (MgO), and seven faces' affinities 0.3 and 0.4 eV off on average, and up to 0.9 and 1.2; the surface energy is untested."}, "notes": ["The band edges are the crystal's own, and leave out the face's states in the gap.", "The cut breaks 6.8 Ti–N (1.92 Å) and 6.8 Zn–N (2.04 Å) bonds per nm², for the two new faces together.", "The slab is bare and stoichiometric. A learned potential (PET-OMat) chose its cut and starting positions, from which r²SCAN relaxed it, with its middle held. A reconstruction may have been missed.", "The remaining notes are on the crystal's structure and ground state.", "The gap in r²SCAN is typically 20 to 30% too narrow, by our tests."], "values": {"surface_energy_J_per_m2": 1.91, "ionisation_energy_eV": 4.78, "electron_affinity_eV": 2.79, "ionisation_energy_hse06_eV": 5.24, "electron_affinity_hse06_eV": 2.5, "gap_at_face_eV": 1.37, "filled_surface_states_above_valence_top_eV": 0.35, "empty_surface_states_below_conduction_bottom_eV": 0.27, "tensile_surface_stress_averaged_over_directions_N_per_m": 0.4, "outer_atoms_move_out_from_slab_middle_A": {"N": {"least": -0.11, "greatest": 0.0}, "Ti": 0.0, "Zn": -0.29}}, "structure": {"cell": {"a": 4.576, "c": 9.133}, "sites": [["Zn", "4a", 0, 0, 0], ["Ti", "4b", 0, 0, 0.5], ["N", "8d", 0.2726, 0.25, 0.125]], "relaxed_in": "r²SCAN", "starting_structure": "a calculated one from the Alexandria database", "slab": {"atoms": 88, "thickness_A": 17.8, "surface_cell": {"a": 4.58, "b": 12.93, "gamma": 90.0}}}, "ground_state": {"method": "r²SCAN", "program": "dft", "energy_above_hull_meV_per_atom": 11, "magnetic_order": "none"}, "notes_on_the_results": {"notes": ["The remaining notes are on the crystal's structure and ground state.", "The crystal lies 11 meV per atom above another structure of this formula, one from the Materials Project in space group Pna2_1."]}, "run_times": {"this_property": ["The learned potential PET-OMat, first guess at the structure, which DFT may not use (8 atoms): 9 s on 4 vCPUs (Intel Xeon).", "The learned potential PET-OMat, screening and relaxations of candidate slabs, 4 runs (at most 128 atoms): from 59 s (1 face) to 5.2 min (13 faces) on 16 vCPUs, summing to 9.9 min.", "r²SCAN relaxation in a fixed cell, 6 runs (cell with vacuum): from 14 s (32 atoms, 9 k-points, 5 steps) to 53 s (80 atoms, 15 k-points, 4 steps) on 16 vCPUs (AMD EPYC), summing to 3.1 min.", "r²SCAN single point, 10 runs: from 6 s (8 atoms, 128 k-points) to 1.7 min (8 atoms, 2,250 k-points) on 4 vCPUs (AMD EPYC), summing to 5.6 min.", "r²SCAN single point, 10 runs (cell with vacuum): from 16 s (48 atoms, 8 k-points) to 2.9 min (40 atoms, 120 k-points) on 16 vCPUs (AMD EPYC), summing to 8.6 min.", "r²SCAN single point with band energies, 3 runs (cell with vacuum): from 44 s (48 atoms, 16 k-points, bands at 38 k-points) to 1.8 min (80 atoms, 21 k-points, bands at 18 k-points) on 16 vCPUs (AMD EPYC), summing to 4.0 min.", "r²SCAN single point with band energies, 2 runs (8 atoms, bands at 1 k-point): 5 s (75 k-points) and 6 s (5×5×5 k-mesh) on 4 vCPUs (AMD EPYC).", "HSE06 single point with band energies (8 atoms, 5×5×5 k-mesh, bands at 3 k-points): 16 s on 16 vCPUs (AMD EPYC).", "HSE06 single point, 3 runs (cell with vacuum): from 39 s (32 atoms, 9 k-points) to 2.0 min (48 atoms, 8 k-points) on 16 vCPUs (AMD EPYC), summing to 3.7 min.", "Together these used 8.3 vCPU-hours.", "These runs were for 5 cuts of its faces together."]}}